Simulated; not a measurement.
{"formula": "Na2ZrI6", "space_group": "R-3", "property": "band gap", "method": {"name": "HSE06, without phonons or spin–orbit coupling, but for the values that name the coupling", "program": "dft", "known_error": "In our tests on 150 semiconductors to which it gave 1 to 4 eV, HSE06 missed the measured gap by 0.3 eV on average, and was up to about 1 eV too narrow in ionic ones."}, "notes": ["The change that spin–orbit coupling makes to the gap is from HSE06 made self-consistent with it.", "In our tests on 16 gaps under 4 eV, HSE06 with the coupling was 0.2 eV narrower than measured on average, and it can be 1 eV narrower in an ionic crystal.", "Coordinates of k are in the reciprocal axes of the conventional cell."], "caution": "The crystal's structure or ground state is in some doubt; see the notes after the results.", "values": {"band_gap_eV": 2.64, "gap_type": "indirect", "valence_top_at": "Γ", "conduction_bottom_at": "zone-boundary point k = (0.5, 0, 0.5)", "least_direct_gap_eV": 2.67, "least_direct_gap_at": "Γ", "band_gap_with_spin_orbit_eV": 2.32, "least_direct_gap_with_spin_orbit_eV": 2.35}, "structure": {"cell": {"a": 7.599, "c": 20.29}, "sites": [["Na", "6c", 0, 0, 0.3282], ["Zr", "3a", 0, 0, 0], ["I", "18f", 0.011, 0.3107, 0.0842]], "relaxed_in": "r²SCAN+rVV10", "starting_structure": "a calculated one, made by putting other elements into a structure from the Materials Project or the Crystallography Open Database and relaxing it with the learned potential PET-OMat"}, "ground_state": {"method": "r²SCAN+rVV10", "program": "dft", "energy_above_hull_meV_per_atom": 0, "band_gap_eV": 2.05, "band_gap_with_spin_orbit_eV": 1.77, "magnetic_order": "none"}, "notes_on_the_results": {"notes": ["The remaining notes are on the crystal's structure and ground state.", "Learned potentials relaxed some other structures of this formula and put them higher, and DFT didn't calculate them, so one may still be lower."]}, "run_times": {"this_property": ["HSE06 single point with band energies, 2 runs (9 atoms): 11 s (16 k-points, bands at 1 k-point) and 17 s (3×3×3 k-mesh, bands at 3 k-points) on 16 vCPUs (AMD EPYC).", "HSE06+SOC single point with band energies (9 atoms, 16 k-points, bands at 1 k-point): 71 s on 16 vCPUs (AMD EPYC).", "Together these used 26 vCPU-minutes."]}}